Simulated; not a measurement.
{"formula": "Cu2HgGeSe2S2", "space_group": "C2", "property": "surface energy and work function", "of": {"face": "(1 1 0)", "terminations": ["half a plane of Hg, with Se at 0.69 Å beneath it as cut", "half a plane of Hg, with S at 0.68 Å beneath it as cut"]}, "method": {"name": "r²SCAN on a slab", "program": "dft", "known_error": "In our r²SCAN tests, work functions were 0.2 eV too low on average and up to 0.7 (37 faces of 16 crystals), and five elements' mean surface energies within 21% of measurement; compounds' are untested."}, "notes": ["The surface stress is rough: in our test on one face of a metal, it went from 0.8 to 1.9 N/m with the mesh and the thickness.", "The cut leaves half of one plane on each side, and a face that ends in a whole plane can have very different values.", "The cut breaks 2.9 Cu–S (2.27 Å), 2.9 Cu–Se (2.44 Å), 2.9 Hg–S (2.60 Å) and 2.9 Hg–Se (2.66 Å) bonds per nm², for the two new faces together.", "The slab's two sides differ, so its energy and stress are their means, and any pair of numbers is in the order of the terminations.", "The slab is bare and stoichiometric. A learned potential (PET-OMat) chose its cut and starting positions, from which r²SCAN relaxed it, with its middle held. A reconstruction may have been missed, and no other thickness was tried.", "The values leave out spin–orbit coupling.", "The remaining notes are on the crystal's structure and ground state.", "The ground state's two gaps alone don't show whether spin–orbit coupling has inverted the bands.", "r²SCAN puts Cu's and Ag's filled d levels too high, so such a compound's gap is typically 0.6 to 1.1 eV too narrow, and can close."], "caution": "Some of these results are doubtful; see the notes after them.", "structure": {"cell": {"a": 12.11, "b": 5.64, "c": 5.656, "beta": 117.1}, "sites": [["Cu", "4c", 0.2505, 0, 0.2803], ["Hg", "2a", 0, 0.5024, 0], ["Ge", "2b", 0, 0.0176, 0.5], ["Se", "4c", 0.1398, 0.7805, 0.8652], ["S", "4c", 0.1323, 0.234, 0.4036]], "relaxed_in": "r²SCAN", "starting_structure": "a calculated one from the Open Quantum Materials Database", "slab": {"atoms": 48, "thickness_A": 15.0, "surface_cell": {"a": 6.68, "b": 10.5, "gamma": 101.0}}}, "values": {"mean_surface_energy_J_per_m2": 0.41, "work_function_eV": null, "mean_tensile_surface_stress_averaged_over_directions_N_per_m": -0.2, "outer_atoms_move_out_from_slab_middle_A": [{"Hg": -0.94}, {"Hg": -1.01}]}, "ground_state": {"method": "r²SCAN", "program": "dft", "energy_above_hull_meV_per_atom": 19, "magnetic_order": "none"}, "notes_on_the_results": {"notes": ["The crystal has next to no gap, but the slab has one of 0.46 eV, and its Fermi level is taken at the middle of that. So its levels are unreliable, and aren't given as values.", "Relaxing moves Hg atoms by up to 1.1 Å, so the values are of a face that has rearranged, and may no longer end as it was cut.", "Another cut of this face gives 0.51 J/m², as the mean of its two sides."]}, "run_times": {"this_property": ["The learned potential PET-OMat, first guess at the structure, which DFT may not use (8 atoms): 11 s on 4 vCPUs (AMD EPYC).", "The learned potential PET-OMat, screening and relaxations of candidate slabs, 3 runs (at most 112 atoms): from 50 s (1 face) to 5.6 min (15 faces) on 16 vCPUs, summing to 7.5 min.", "r²SCAN relaxation in a fixed cell, 6 runs (cell with vacuum): from 1.7 min (48 atoms, 24 k-points, 7 steps) to 4.7 min (48 atoms, 24 k-points, 5 steps) on 16 vCPUs, summing to 19 min.", "r²SCAN single point, 12 runs: from 50 s (24 atoms, 90 k-points, cell with vacuum) to 6.2 min (48 atoms, 54 k-points, cell with vacuum) on 16 vCPUs, summing to 29 min.", "r²SCAN single point with band energies, 4 runs (cell with vacuum): from 47 s (24 atoms, 100 k-points, bands at 28 k-points) to 2.0 min (48 atoms, 54 k-points, bands at 17 k-points) on 16 vCPUs (AMD EPYC), summing to 6.6 min.", "Together these used 17 vCPU-hours.", "These runs were for 6 cuts of its faces together."]}}